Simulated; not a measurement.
{"formula": "Cu2MgO3", "space_group": "Pmmn", "property": "electronic permittivity and Born charges", "method": {"name": "HSE06 perturbation theory, with the ions held, on the structure from r²SCAN, in its magnetic order and averaged over that order's domains", "program": "dft", "known_error": "In our tests of HSE06 on 15 magnetic insulators, beside four in which it gave no value or didn't finish, the electronic permittivity was typically 6% from the measured one, and no crystal's mean error was much over 10%, except in two compounds of Eu, whose values were 20 and 51% too high."}, "notes": ["The indices and the reflectance, at normal incidence, hold well below the gap and above the vibrations, and the polarisability is by Clausius and Mossotti's relation. A single permittivity is a mean over directions, and the single index and the reflectance follow from the mean electronic permittivity. The principal indices are listed lowest first, and the birefringence is their spread.", "Tensors have x along a and y in the plane of a and b, and a Born tensor is that of the atom at its site's listed position, with a row for each direction of the field. An element's sites are numbered in the structure's order.", "The structure's stability wasn't tested in HSE06.", "The remaining notes are on the crystal's structure and ground state.", "r²SCAN can choose the wrong magnetic order, or give one to a crystal that really has none."], "caution": "Some of these results are doubtful; see the notes after them.", "values": {"electronic_permittivity": 4.72, "refractive_index": 2.17, "principal_refractive_indices": [1.963, 2.118, 2.414], "birefringence": 0.452, "reflectance_below_the_gap": 0.137, "electronic_polarisability_Å3_per_formula_unit": 7.9, "electronic_permittivity_tensor": [[5.83, 0, 0], [0, 4.49, 0], [0, 0, 3.85]], "born_charges_e": [{"site": "Cu", "mean": 2.01, "tensor": [[2.48, 0, 0], [0, 2.01, 0.41], [0, 0.18, 1.53]]}, {"site": "Mg", "mean": 2.13, "tensor": [[1.95, 0, 0], [0, 2.25, 0], [0, 0, 2.2]]}, {"site": "O1", "mean": -1.99, "tensor": [[-1.6, 0, 0], [0, -2.3, 0], [0, 0, -2.07]]}, {"site": "O2", "mean": -2.08, "tensor": [[-2.65, 0, 0], [0, -1.98, 0.22], [0, 0, -1.6]]}]}, "structure": {"origin_choice": 2, "cell": {"a": 4.001, "b": 9.381, "c": 3.184}, "sites": [["Cu", "4e", 0.25, 0.5867, 0.1652], ["Mg", "2a", 0.25, 0.25, 0.3809], ["O", "2b", 0.25, 0.75, 0.5238], ["O", "4e", 0.25, 0.0969, 0.8892]], "relaxed_in": "r²SCAN", "starting_structure": "a measured one from the Crystallography Open Database"}, "ground_state": {"method": "r²SCAN", "program": "dft", "energy_above_hull_meV_per_atom": 35, "magnetic_order": "antiferromagnetic"}, "notes_on_the_results": {"notes": ["Where the gap without exact exchange is narrow or closed, as it is here, HSE06's electronic permittivity can be far off.", "The remaining notes are on the crystal's structure and ground state.", "Without a U, the gap in r²SCAN of a compound with moments on an open d shell can be several times too narrow."]}, "run_times": {"this_property": ["HSE06 single point (24 atoms, 40 k-points, spin-polarised): 3.3 min on 16 vCPUs (AMD EPYC).", "HSE06 DFPT permittivity and Born charges with their ground state (24 atoms, 40 k-points, spin-polarised): 35 min on 16 vCPUs (AMD EPYC).", "Together these used 10 vCPU-hours."]}}